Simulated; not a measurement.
{"formula": "Sc5ZrAl4", "space_group": "P4/mmm", "property": "magnetic moments under pressure", "method": {"name": "r²SCAN, from cells of slightly less and more volume with the shape and atoms relaxed, at 0 K", "program": "dft", "known_error": "In our tests of r²SCAN on three strongly magnetic metals, the net moment's fall with pressure was within 12% of the measured one in two of them, but three times too small in YFe₂, and in 29 crystals whose d ln m/d ln V was 1 or more, another meta-GGA found no magnetic order in half, and typically differed by a factor of two in the rest."}, "caution": "The crystal's structure or ground state is in some doubt; see the notes after the results.", "values": {"log_moment_slope_with_log_volume": null, "hydrostatic_bulk_modulus_GPa": 79.1}, "structure": {"cell": {"a": 3.356, "c": 17.892}, "sites": [["Sc", "1a", 0, 0, 0], ["Sc", "2g", 0, 0, 0.1898], ["Sc", "2g", 0, 0, 0.3825], ["Zr", "1d", 0.5, 0.5, 0.5], ["Al", "2h", 0.5, 0.5, 0.0947], ["Al", "2h", 0.5, 0.5, 0.286]], "relaxed_in": "r²SCAN", "starting_structure": "a calculated one from the Alexandria database"}, "ground_state": {"method": "r²SCAN", "program": "dft", "energy_above_hull_meV_per_atom": 49, "magnetic_order": "antiferromagnetic", "kind_of_order_is_decided_in_this_method": false}, "notes_on_the_results": {"notes": ["With 2% less and more volume (steps of 0.02 in ln V), and the shape and atoms relaxed, in the same magnetic order, the pressure changes by +1.64 and −1.52 GPa, which is a bulk modulus of 79.1 GPa. Each 1% of volume changes a by 0.33% and c by 0.34%.", "The moments are too weak for a slope, at 0.047 μB per atom. From the squeezed cell to the stretched one, the integral of the spin density's size is 0.014, 0.047 and 0.066 μB per atom.", "The remaining notes are on the crystal's structure and ground state.", "The magnetic order is undecided, since the lowest states are too close to rank with confidence. Only some starts reach its moments, and DFT often gives such a metal moments that the real one lacks, so this one's may not be real."]}, "run_times": {"this_property": ["r²SCAN relaxation in a fixed cell, 9 runs (20 atoms, 256 k-points, spin-polarised): from 59 s to 1.9 min (both of those: 1 step) on 16 vCPUs (Intel Xeon), summing to 11 min."]}}